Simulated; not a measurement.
{"formula": "SrCuAs2O7", "space_group": "P2_1/c", "property": "electric field gradients and quadrupole couplings", "method": {"name": "r²SCAN+U (U = 3 eV on Cu)", "program": "dft", "known_error": "In our tests on 74 crystals, none a known magnet or with a U, 83 quadrupole couplings lay typically 10% from the measured ones, but small ones can be far off, and in four salts with nearly degenerate d orbitals Fe's Mössbauer splittings were mostly 1.6 to 3 times too large."}, "notes": ["The gradients are for atoms at rest. Vzz is the tensor's principal value of largest size. A coupling is the size of eQVzz/h, for the isotope's tabulated quadrupole moment Q (Stone, IAEA, INDC(NDS)-0833, 2021). A site's number counts its element's sites in the structure's order.", "The gradients are those of the magnetic state, whose order, uneven filling of the orbitals or slight distortion can give a site a gradient or an asymmetry that the structure's symmetry forbids. Where it makes a site's atoms differ, the largest is given. An NQR line leaves out the hyperfine field of that order, which would split it.", "The remaining notes are on the crystal's structure and ground state.", "In our tests on ten oxides and oxychlorides of divalent Cu, the gap in r²SCAN with a U missed measured ones by 0.4 eV on average, and was from 1.0 too narrow to 0.4 too wide.", "r²SCAN+U can choose the wrong magnetic order, or give one to a crystal that really has none."], "caution": "Some of these results are doubtful; see the notes after them.", "values": {"sites": {"Sr": {"Vzz_1e21_V_per_m2": 3.39, "asymmetry": 0.88, "isotope": "87Sr", "quadrupole_coupling_size_MHz": 25.0, "highest_NQR_line_MHz": 3.9}, "Cu": {"Vzz_1e21_V_per_m2": -17.4, "asymmetry": 0.11, "Vzz_axis": "at 75° to its shortest bond (to O)", "isotope": "63Cu", "quadrupole_coupling_size_MHz": 92.5, "highest_NQR_line_MHz": 46.3}, "As1": {"Vzz_1e21_V_per_m2": 12.9, "asymmetry": 0.61, "isotope": "75As", "quadrupole_coupling_size_MHz": 97.0, "highest_NQR_line_MHz": 51.4}, "As2": {"Vzz_1e21_V_per_m2": 9.51, "asymmetry": 0.61, "isotope": "75As", "quadrupole_coupling_size_MHz": 71.5, "highest_NQR_line_MHz": 37.9}, "O1": {"Vzz_1e21_V_per_m2": 13.9, "asymmetry": 0.16, "isotope": "17O", "quadrupole_coupling_size_MHz": 8.61, "highest_NQR_line_MHz": 2.57}, "O2": {"Vzz_1e21_V_per_m2": 13.1, "asymmetry": 0.11, "isotope": "17O", "quadrupole_coupling_size_MHz": 8.12, "highest_NQR_line_MHz": 2.43}, "O3": {"Vzz_1e21_V_per_m2": 12.5, "asymmetry": 0.47, "isotope": "17O", "quadrupole_coupling_size_MHz": 7.74, "highest_NQR_line_MHz": 2.23}, "O4": {"Vzz_1e21_V_per_m2": 13.9, "asymmetry": 0.79, "isotope": "17O", "quadrupole_coupling_size_MHz": 8.58, "highest_NQR_line_MHz": 2.35}, "O5": {"Vzz_1e21_V_per_m2": 11.8, "asymmetry": 0.57, "isotope": "17O", "quadrupole_coupling_size_MHz": 7.29, "highest_NQR_line_MHz": 2.07}, "O6": {"Vzz_1e21_V_per_m2": 13.1, "asymmetry": 0.6, "isotope": "17O", "quadrupole_coupling_size_MHz": 8.1, "highest_NQR_line_MHz": 2.29}, "O7": {"Vzz_1e21_V_per_m2": 13.1, "asymmetry": 0.51, "isotope": "17O", "quadrupole_coupling_size_MHz": 8.08, "highest_NQR_line_MHz": 2.32}}}, "structure": {"cell": {"a": 5.585, "b": 8.295, "c": 13.87, "beta": 111.88}, "sites": [["Sr", "4e", 0.0057, 0.1617, 0.2162], ["Cu", "4e", 0.3183, 0.6397, 0.6181], ["As", "4e", 0.3319, 0.187, 0.0066], ["As", "4e", 0.4053, 0.0293, 0.6574], ["O", "4e", 0.0975, 0.1628, 0.8917], ["O", "4e", 0.1599, 0.0509, 0.6959], ["O", "4e", 0.2779, 0.0961, 0.1059], ["O", "4e", 0.3147, 0.1055, 0.5316], ["O", "4e", 0.3259, 0.6264, 0.7655], ["O", "4e", 0.3593, 0.651, 0.4814], ["O", "4e", 0.4965, 0.1599, 0.3474]], "relaxed_in": "r²SCAN+U (U = 3 eV on Cu)", "starting_structure": "a calculated one from the Materials Project"}, "ground_state": {"method": "r²SCAN+U", "program": "dft", "energy_above_hull_meV_per_atom": 0, "magnetic_order": "antiferromagnetic"}, "notes_on_the_results": {"notes": ["Among the atoms of Cu, Vzz lies along 2 different directions.", "By Löwdin's projections, Cu's d orbitals hold 9.24 electrons, and dxy + dx²−y² − (dxz + dyz)/2 − dz² is −0.68, with z along the axis of Vzz. These counts move charge from anions to cations, so they compare only between sites with like neighbours, and to about 0.03 electron. A positive imbalance makes Vzz more positive, but uneven p orbitals, which aren't counted, often outweigh it.", "Where the asymmetry is near 1, Vzz's sign and axis say little.", "The remaining notes are on the crystal's structure and ground state.", "The electrons with a U may settle in several states, and this is the lowest that a search found in this cell."]}, "run_times": {"this_property": ["r²SCAN+U single point with electric field gradients (44 atoms, 72 k-points, spin-polarised): 3.0 min on 16 vCPUs (AMD EPYC).", "r²SCAN+U single point (44 atoms, 72 k-points, spin-polarised): 3.2 min on 16 vCPUs (AMD EPYC).", "Together these used 1.7 vCPU-hours."]}}